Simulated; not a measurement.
{"formula": "CaCeAc2P4", "space_group": "P2/m", "property": "band gap", "method": {"name": "HSE06, without phonons or spin–orbit coupling, but for the values that name the coupling", "program": "dft", "known_error": "In our three tests on gaps that end in an empty f level, HSE06 without spin–orbit coupling lay 0 to 1.1 eV above the measured optical gap."}, "notes": ["The change that spin–orbit coupling makes to the gap is from HSE06 made self-consistent with it.", "The remaining notes are on the crystal's structure and ground state.", "r²SCAN leaves the 4f electron of trivalent Ce at the Fermi level, which can make an insulator a metal. A partly filled 4f shell has several states in r²SCAN, and a calculation can end in one that is up to 0.1 eV per atom above the lowest.", "The ground state's two gaps alone don't show whether spin–orbit coupling has inverted the bands."], "caution": "The crystal's structure or ground state is in some doubt; see the notes after the results.", "structure": {"cell": {"a": 7.377, "b": 4.308, "c": 7.385, "beta": 109.29}, "sites": [["Ca", "1a", 0, 0, 0], ["Ce", "1f", 0, 0.5, 0.5], ["Ac", "1e", 0.5, 0.5, 0], ["Ac", "1g", 0.5, 0, 0.5], ["P", "2m", 0.2287, 0, 0.7365], ["P", "2n", 0.2326, 0.5, 0.2554]], "relaxed_in": "r²SCAN+rVV10", "starting_structure": "a calculated one from the Alexandria database"}, "values": {"band_gap_eV": 0.41, "gap_type": "direct", "valence_top_at": "Γ", "conduction_bottom_at": "Γ", "least_direct_gap_eV": 0.41, "band_gap_with_spin_orbit_eV": 0.34, "least_direct_gap_with_spin_orbit_eV": 0.34}, "ground_state": {"method": "r²SCAN+rVV10", "program": "dft", "energy_above_hull_meV_per_atom": 55, "band_gap_eV": 0.28, "band_gap_with_spin_orbit_eV": 0.21, "magnetic_order": "none"}, "notes_on_the_results": {"notes": ["The remaining notes are on the crystal's structure and ground state.", "Its Ce comes out tetravalent, with no moment, which is doubtful in a compound without N, O, F or Cl: in our tests Ce was trivalent in all 30 such compounds that had a gap and a measured structure, though most of their formulas ask for that. So the real crystal, if it exists, may have moments on Ce, and then a narrower gap or none, whatever the method's usual error."]}, "run_times": {"this_property": ["HSE06 single point with band energies, 4 runs (8 atoms): from 5.6 min (80 k-points, bands at 5 k-points) to 9.6 min (80 k-points, bands at 6 k-points) on 16 vCPUs (Intel Xeon), summing to 30 min.", "HSE06+SOC single point (8 atoms, 45 k-points): 50 min on 32 vCPUs (Intel Xeon).", "HSE06+SOC single point with band energies, 2 runs (8 atoms, 45 k-points, bands at 7 k-points): 66 to 70 min each on 32 vCPUs (Intel Xeon).", "Together these used 108 vCPU-hours."]}}